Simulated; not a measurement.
{"formula": "HfRhAu2", "space_group": "Pmmn", "property": "orbital make-up of the electronic states", "method": {"name": "r²SCAN, with Löwdin's projections of the states", "program": "our DFT code", "known_error": "In our tests on 61 crystals, our DFT code and VASP agreed within 0.05 eV on a centre and 1 point on a share nine times in ten, but another choice of orbitals often changes a share by 10 to 60% of itself, and typically moves a centre by 0.1 eV, or by 0.3 for an early metal's d and 0.7 for a metal's p."}, "notes": ["Our DFT code projects the states on free atoms' orbitals, made orthogonal by Löwdin's method, and our own script averages over energy, so counts and shares are approximate.", "A shell's centre is the mean energy of the middle 80% of its filled states, over all its element's atoms, and its marks are the means around their 10% and 90% points. Its count includes its share of the bonds, so a formally empty shell has one too.", "Energies are from the Fermi level, and states are counted down to −12 eV, or −17 for Hf 5d. A shell may have gaps between its marks, so its centre is a mean and needn't be a level. Weight in a distant band can pull a mark far out, and the centre too.", "Densities of states are of both spins, and are converged to about 5%, except beside narrow peaks and in dips. Those at the Fermi level are averaged over about 0.1 eV, so beside a steep edge they take in its tail.", "The rest of the states lies in shells that aren't named, such as most elements' outer s, or in no orbital, as between the atoms. Most metals' empty p shells aren't projected on, so their neighbours' counts and shares take in part of that weight.", "These states are calculated without spin–orbit coupling, which would split Au 5d and Hf 5d."], "caution": "The crystal's structure or ground state is in some doubt; see the notes after the results.", "values": {"filled_shells": {"Hf 5d": {"electrons_per_atom": 3.0, "centre_eV": -3.21, "lower_mark_eV": -6.5, "upper_mark_eV": -0.6}, "Rh 4d": {"electrons_per_atom": 8.5, "centre_eV": -2.28, "lower_mark_eV": -4.9, "upper_mark_eV": -0.9}, "Au 5d": {"electrons_per_atom": 9.6, "centre_eV": -5.18, "lower_mark_eV": -6.7, "upper_mark_eV": -2.9}}, "states_at_the_fermi_level_per_eV_per_atom": 0.46, "mean_states_per_eV_per_atom_in_ranges_from_the_fermi_level": {"−1.5 to 0 eV": 0.7, "−0.3 to 0 eV": 0.52, "0 to 0.3 eV": 0.4, "0 to 1.5 eV": 0.39}, "shares_at_the_fermi_level_percent": {"Hf 5d": 33, "Rh 4d": 31, "Au 5d": 8, "the rest": 28}, "states_at_the_fermi_level_per_eV_per_atom_of_its_element": {"Hf 5d": 0.61, "Rh 4d": 0.58, "Au 5d": 0.077}}, "structure": {"origin_choice": 2, "cell": {"a": 4.756, "b": 5.483, "c": 5.167}, "sites": [["Hf", "2a", 0.25, 0.25, 0.1356], ["Rh", "2b", 0.25, 0.75, 0.1496], ["Au", "4e", 0.25, 0.5016, 0.6525]], "relaxed_in": "r²SCAN", "starting_structure": "a calculated one, made by putting other elements into a structure from the Materials Project or the Crystallography Open Database and relaxing it with the learned potential PET-OMat"}, "ground_state": {"method": "r²SCAN", "program": "our DFT code", "energy_above_hull_meV_per_atom": 10, "magnetic_order": "none"}, "notes_on_the_results": {"notes": ["Within 1.5 eV of the Fermi level the density of states, per eV and atom and averaged over about 0.1 eV, is highest (1.31) at −1.40 eV. Within 1.5 eV of the Fermi level it is lowest (0.23) at −0.60 eV.", "The remaining notes are on the crystal's structure and ground state.", "The crystal lies 10 meV per atom above another structure of this formula, one from Alexandria in space group P4/nmm."]}, "run_times": {"this_property": ["Our DFT code, r²SCAN single point with density of states (8 atoms, 392 k-points, 2,184-point k-mesh for the density of states): 24 s on 16 vCPUs (AMD EPYC)."]}}